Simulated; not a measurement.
{"formula": "HfNiPtZn", "space_group": "I-4m2", "property": "electric field gradients and quadrupole couplings", "method": {"name": "r²SCAN", "program": "our DFT code", "known_error": "These runs use's own PAW data, which differ from the ground state's."}, "notes": ["The gradients are for atoms at rest. Vzz is the tensor's principal value of largest size. A coupling is the size of eQVzz/h, for the isotope's tabulated quadrupole moment Q (Stone, IAEA, INDC(NDS)-0833, 2021).", "Spin–orbit coupling is left out, which can move the gradients at and beside Hf and Pt. In our tests it moved some heavy elements' by next to nothing, and Bi's in Bi₂Se₃ by over half.", "We haven't compared a gradient at Pt with measurement, so the known error doesn't cover it."], "caution": "Some of these results are doubtful; see the notes after them.", "structure": {"cell": {"a": 3.983, "c": 7.48}, "sites": [["Hf", "2a", 0, 0, 0], ["Ni", "2c", 0, 0.5, 0.25], ["Pt", "2d", 0, 0.5, 0.75], ["Zn", "2b", 0, 0, 0.5]], "relaxed_in": "r²SCAN", "starting_structure": "a calculated one from the Alexandria database"}, "values": {"sites": {"Hf": {"Vzz_1e21_V_per_m2": -0.26, "asymmetry": 0.0, "isotope": "177Hf", "quadrupole_coupling_size_MHz": 21.2, "highest_NQR_line_MHz": 4.55}, "Ni": {"Vzz_1e21_V_per_m2": -4.6, "asymmetry": 0.0, "isotope": "61Ni", "quadrupole_coupling_size_MHz": 18.0, "highest_NQR_line_MHz": 9.0}, "Pt": {"Vzz_1e21_V_per_m2": -13.5, "asymmetry": 0.0, "Vzz_axis": "along c"}, "Zn": {"Vzz_1e21_V_per_m2": 0.39, "asymmetry": 0.0, "isotope": "67Zn", "quadrupole_coupling_size_MHz": 1.14, "highest_NQR_line_MHz": 0.343}}}, "ground_state": {"method": "r²SCAN", "program": "our DFT code", "energy_above_hull_meV_per_atom": 52, "magnetic_order": "none"}, "notes_on_the_results": {"notes": ["By Löwdin's projections in our DFT code, Pt's d orbitals hold 8.98 electrons, and dxy + dx²−y² − (dxz + dyz)/2 − dz² is −0.01, with z along the axis of Vzz. These counts move charge from anions to cations, so they compare only between sites with like neighbours, and to about 0.03 electron. A positive imbalance makes Vzz more positive, but uneven p orbitals, which aren't counted, often outweigh it.", "The gradient at Pt is what is left of large parts that cancel.", "The gradient at Ni is less sure than the known error says. In our repeats of gradients over 0.3 × 10²¹ V/m² that passed our other checks, our DFT code's and VASP's sizes differed by over a quarter at 17 of 48 sites of Ni, against 4% of the sites of most other elements.", "At Hf, Ni and Zn, a coarser mesh of k-points may change the gradient by up to a quarter, or by 0.04 × 10²¹ V/m² where it is small."]}, "run_times": {"this_property": ["Our DFT code, r²SCAN single point with electric field gradients (4 atoms, 18,000 k-points): 2.4 min on 4 vCPUs (Intel Xeon).", "Our DFT code, r²SCAN single point with electric field gradients on a coarser k-mesh as a check (4 atoms, 6,912 k-points): 69 s on 4 vCPUs (Intel Xeon).", "Our DFT code, r²SCAN single point (4 atoms, 3,456 k-points): 45 s on 4 vCPUs (AMD EPYC).", "Together these used 17 vCPU-minutes."]}}